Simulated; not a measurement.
{"formula": "Rb2CuCr4O14·2H2O", "space_group": "P-1", "property": "a calculation that gave no result", "of": {"calculation": "magnetocrystalline anisotropy", "settings": {"functional": "r2SCAN", "self-consistent": false}}, "method": {"name": "magnetocrystalline anisotropy, for the crystal as relaxed in r²SCAN+U (U = 3 eV on Cu and 1 eV on Cr)", "program": "dft"}, "notes": ["The remaining notes are on the crystal's structure and ground state.", "In our tests on ten oxides and oxychlorides of divalent Cu, the gap in r²SCAN with a U missed measured ones by 0.4 eV on average, and was from 1.0 too narrow to 0.4 too wide.", "r²SCAN+U can choose the wrong magnetic order, or give one to a crystal that really has none."], "caution": "The crystal's structure or ground state is in some doubt; see the notes after the results.", "structure": {"cell": {"a": 7.734, "b": 7.742, "c": 7.477, "alpha": 92.31, "beta": 89.76, "gamma": 121.58}, "sites": [["Rb", "2i", 0.2102, 0.72, 0.6767], ["Cu", "1a", 0, 0, 0], ["Cr", "2i", 0.3138, 0.5671, 0.1615], ["Cr", "2i", 0.2722, 0.2254, 0.6251], ["O", "2i", 0.151, 0.3428, 0.0823], ["O", "2i", 0.1315, 0.2982, 0.5465], ["O", "2i", 0.2059, 0.6416, 0.3001], ["O", "2i", 0.2227, 1.0005, 0.1188], ["O", "2i", 0.1562, 0.0596, 0.7801], ["O", "2i", 0.4136, 0.7252, 1.0035], ["O", "2i", 0.3381, 0.1207, 0.471], ["O", "2i", 0.5121, 0.5627, 0.2773], ["H", "2i", 0.2371, 0.0286, 0.2486], ["H", "2i", 0.3542, 0.1011, 0.0689]], "relaxed_in": "r²SCAN+U (U = 3 eV on Cu and 1 eV on Cr)", "starting_structure": "a measured one from the Crystallography Open Database"}, "ground_state": {"method": "r²SCAN+U", "program": "dft", "energy_above_hull_meV_per_atom": 6, "magnetic_order": "ferromagnetic", "kind_of_order_is_decided_in_this_method": false}, "notes_on_the_results": {"notes": ["The anisotropy is not settled, since second variation couldn't be solved, and self-consistent runs alone aren't made for an order of so low a symmetry. The finest k-mesh has 27 points, with a smearing of 0.05 eV.", "The remaining notes are on the crystal's structure and ground state.", "The crystal's relaxation moved far from the starting structure.", "Its cell's a ends 6% longer than in the measured structure from which it began, which is beyond the usual error.", "The magnetic order is undecided, since the lowest states are too close to rank with confidence. The spins lie 7.5 Å or more apart and hardly couple, so they would be paramagnetic at all but the lowest temperatures."]}, "run_times": {"this_calculation": ["r²SCAN single point with force-theorem magnetic anisotropy, stopped by an error (27 atoms, 3×3×3 k-mesh, spin-polarised): 62 s on 16 vCPUs (AMD EPYC).", "r²SCAN single point (27 atoms, 3×3×3 k-mesh, spin-polarised): 25 s on 16 vCPUs (AMD EPYC).", "pymatgen, Ewald sums of magnetic dipoles: 1 s on 4 vCPUs (AMD EPYC).", "Together these used 23 vCPU-minutes."]}}